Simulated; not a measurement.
{"formula": "BiCrTiO6", "space_group": "P4_2nm", "property": "magnetic ordering temperature, exchange couplings and magnons", "method": {"name": "r²SCAN+U (U = 1 eV on Cr and 1.4 eV on Ti) fit to collinear orders' energies, with a classical Monte Carlo", "program": "The DFT code and UppASD 6.0.2", "known_error": "On oxides and fluorides with a U it was mostly too low, and came within a quarter of the measured ordering temperature for 7 of 9 in our first test but only 1 of 11 in a second, where it gave 0.1 to 2 times the measured one, and it was far too high for a ferromagnetic iodide."}, "notes": ["These values belong to the calculated collinear order, which may well not be the real one, and another order would have others.", "The couplings are from the energies of collinear orders, with the relaxed crystal held. 14 runs were made, in cells of up to 36 atoms. The k-meshes have 50 to 100 points.", "The Curie–Weiss temperature is much rougher than an ordering temperature, and can have the wrong sign where couplings compete.", "A coupling's neighbours are the number of such pairs that an atom of its first site has, on average.", "With the same couplings, quantum spins S would have mean-field and Curie–Weiss temperatures (S + 1)/S times as large as these classical ones.", "With a U the couplings and magnons may still be too strong. Classical spins order too low, which can hide that in the temperature.", "The values leave out spin–orbit coupling.", "The remaining notes are on the crystal's structure and ground state.", "In our tests on oxides, the gap in r²SCAN with a U missed measured ones by 0.5 eV on average, and was about as often too wide as too narrow.", "r²SCAN+U can choose the wrong magnetic order, or give one to a crystal that really has none."], "caution": "Some of these results are doubtful; see the notes after them.", "values": {"neel_temperature_K": null, "mean_field_temperature_K": null, "curie_weiss_temperature_K": -70, "model_keeps_the_order": null, "magnon_bandwidth_meV": null, "mean_spins_with_what_they_induce_μB": {"Cr": 3.0}, "chief_couplings": [{"pair": "Cr–Cr", "distance_Å": 4.69, "neighbours": 4, "spins": "parallel", "J_meV": -1.03}, {"pair": "Cr–Cr", "distance_Å": 5.71, "neighbours": 4, "spins": "opposed", "J_meV": -1.97}, {"pair": "Cr–Cr", "distance_Å": 5.71, "neighbours": 4, "spins": "opposed", "J_meV": -1.12}, {"pair": "Cr–Cr", "distance_Å": 6.63, "neighbours": 2, "spins": "parallel", "J_meV": -0.68}, {"pair": "Cr–Cr", "distance_Å": 9.3, "neighbours": 2, "spins": "parallel", "J_meV": -0.06}]}, "structure": {"cell": {"a": 4.688, "c": 9.299}, "sites": [["Bi", "2a", 0, 0, 0], ["Cr", "2a", 0, 0, 0.3331], ["Ti", "2a", 0, 0, 0.6646], ["O", "4c", 0.1829, 0.1829, 0.5024], ["O", "4c", 0.1995, 0.1995, 0.8241], ["O", "4c", 0.2002, 0.2002, 0.1754]], "relaxed_in": "r²SCAN+U (U = 1 eV on Cr and 1.4 eV on Ti)", "starting_structure": "a calculated one from the Alexandria database"}, "ground_state": {"method": "r²SCAN+U", "program": "dft", "energy_above_hull_meV_per_atom": 96, "magnetic_order": "antiferromagnetic"}, "notes_on_the_results": {"notes": ["They are fitted to E = −Σ J e·e over pairs of unit vectors, so a positive J favours parallel spins. There are 5 couplings, out to 9.3 Å, which take in those of longer bonds. The fit has no separate term for 3 bonds within that reach, the shortest at 6.63 Å, so their couplings are either missing or taken in by others. The fit misses the energies by 0.03 meV per spin, where those energies span 12 meV per spin.", "All of one atom's couplings add up to: Cr +6.76 meV. In such a sum each counts as positive where it favours this order. In the model, parallel spins lie 12 meV per spin above this order, with the structure held.", "Cooled in UppASD, the model ends in a spiral or canted state, 0.04 meV per spin below this order. That gain is 1.2% of the cooled state's energy. In that state the Cr–Cr pairs at 4.69 Å that are parallel in this order have a mean cosine of +0.71, and the Cr–Cr pairs at 5.71 Å that are opposed in this order have a mean cosine of −0.85. The gain is under twice what the fit misses its own energies by, so it doesn't show which state is really lower.", "In a classical Monte Carlo (UppASD) the cooled state orders at 9.8 K, against 26 K in mean field. Since that state isn't the collinear order that was calculated, neither of its temperatures is given as a value."]}, "run_times": {"this_property": ["r²SCAN+U single point, 2 runs (18 atoms, 100 k-points, spin-polarised): 33 to 45 s each on 4 vCPUs (AMD EPYC).", "r²SCAN+U single point, 12 runs (36 atoms, spin-polarised): from 19 s (50 k-points) to 48 s (54 k-points) on 16 vCPUs (AMD EPYC), summing to 6.8 min.", "UppASD, classical Heisenberg Monte Carlo temperature scan with the model's ground state (2 spins and 16 couplings per cell, supercells of some thousands of spins): 13 s on 16 vCPUs (Intel Xeon).", "Together these used 2.0 vCPU-hours."]}}